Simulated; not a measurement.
{"material": "amorphous Si₅₆La₃₆Al₈ oxide", "nominal_atomic_percent": {"Al": 2.88, "La": 12.95, "O": 64.03, "Si": 20.14}, "how_its_cells_were_made": "The learned potential PET-MAD-S 1.6 cooled 6 melts of about 100 atoms (starting temperature 3800 to 4200 K) at 83 to 93 K/ps, with its pressure corrected to DFT's, to 45% of their starting temperature, and then to 300 K in a few ps. VASP, in r²SCAN+rVV10 without spin, then relaxed each glass's atoms and volume at 0 K. Springs kept the hot anions from pairing. So fast a quench leaves more disorder than a real glass has, and the composition may really crystallise or unmix.", "cells": 6, "density": {"method": "The volume that VASP's r²SCAN+rVV10 gave after the learned potential's quench.", "known_error": "It was 4% from the measured density (root mean square) in 45 oxide glasses and dense films.", "g_per_cm3": 4.09}, "thermal_conductivity": {"method": "Calculated by the harmonic theory of Allen and Feldman, in r²SCAN+rVV10 without spin, by our plane-wave PAW DFT code. That relaxed each cell's atoms again at its volume, to 0.003 eV/Å, and found its force constants by perturbation theory, at 500 eV and Γ. They were interpolated to 4×4×4 wavevectors, with the long-ranged forces of the Born charges. A mode's diffusivity sums its couplings to the others by the heat flux, and we gave that sum's delta function a Gaussian's standard deviation of 1.2 to 1.3 meV, which is four spacings of the lower half of the modes. The modes have Bose–Einstein statistics, and the structure is frozen at every temperature. Anharmonicity, the long free paths of sound waves, any electrons' heat and a film's interfaces are left out.", "known_error": "It usually reads low, and it failed its check on films. For about 55 bulk oxide glasses at room temperature, it gave a median 0.8 of the measured value, and 0.65 to 1.1 for eight in ten. About a quarter of those were measured as diffusivities, which we multiplied by our own heat capacities. For 19 oxide and nitride films the median was 0.8 too, but that range was 0.5 to 1.6, and it predicted the changes between one laboratory's films no better than assuming none. In–Zn and In–Ga–Zn oxides read 0.45 to 0.75, and no oxide of Hf or Zr could be checked. Other temperatures are nearly unchecked, and the cold values can be much lower still, as Si₃N₄'s was at 100 K.", "numerical_tests": "In tests on three to fourteen oxide cells each, other k-points, a higher cutoff or HSE06 moved the value at 300 K by under 2%. Twice the atoms moved Al₂O₃'s by 2%, and SiO₂'s by −1 ± 8%. VASP's force constants, with our own sum, agreed within 3% in two cells.", "cautions": ["Some of these results are doubtful; see the notes after them."], "at_300_k_w_per_m_k": 0.651, "its_standard_error_over_the_cells": 0.006, "by_cell_at_300_k_w_per_m_k": {"1": 0.673, "2": 0.658, "3": 0.635, "4": 0.64, "5": 0.654, "6": 0.645}, "thermal_diffusivity_at_300_k_mm2_per_s": 0.329, "by_temperature_w_per_m_k": {"100 K": 0.354, "150 K": 0.47, "200 K": 0.55, "250 K": 0.608, "300 K": 0.651, "400 K": 0.708, "500 K": 0.744, "600 K": 0.767}, "notes_on_the_results": {"cautions": ["In cells 4 and 6, some interpolated modes away from Γ are imaginary, and are left out."]}}, "minimum_thermal_conductivity": {"method": "Cahill and Pohl's formula, for comparison, with the speeds of sound from Voigt's averages of VASP's r²SCAN+rVV10 elastic constants. For those a learned potential proposed how the ions follow a strain.", "known_error": "For about 75 oxides and nitrides, the value at 300 K was a median 1.0 times the measured one, and 0.7 to 1.6 for eight in ten. Such cells' Young's moduli average about a fifth under the measured ones, so the speeds are probably a tenth low.", "longitudinal_and_transverse_speeds_km_per_s": [5.07, 2.76], "at_300_k_w_per_m_k": 0.91, "at_high_temperature_w_per_m_k": 1.0}, "thermodynamics": {"method": "Our harmonic sums over the same r²SCAN+rVV10 modes of our DFT code, at constant volume.", "known_error": "They weren't checked against measurements. They leave out anharmonicity, expansion, the glass transition and the configurational entropy.", "heat_capacity_j_per_g_k": {"100 K": 0.205, "150 K": 0.3, "200 K": 0.376, "250 K": 0.436, "300 K": 0.485, "400 K": 0.555, "500 K": 0.601, "600 K": 0.631}, "vibrational_entropy_at_300_k_j_per_k_and_mole_of_atoms": 18.0, "zero_point_energy_mev_per_atom": 85.6}, "vibrations": {"method": "Our sums over the same harmonic r²SCAN+rVV10 modes and Allen–Feldman diffusivities of our DFT code, with the cells pooled. A participation ratio is 1 where all atoms share a mode's energy equally.", "known_error": "They weren't checked against measurements. In four cells of various glasses, VASP's wavenumbers agreed within about 5 cm⁻¹ (root mean square). So small a cell describes the lowest band poorly, and overstates a localised mode's participation ratio.", "columns": ["per cent of the modes", "their mean diffusivity in mm²/s", "per cent of the conductivity at 300 K", "their mean participation ratio at Γ", "per cent of the infrared intensity at Γ, by the Born charges of every cell"], "by_wavenumber_per_cm": {"0 to 100": [9.5, 0.58, 24.6, 0.2, 1.2], "100 to 200": [16.7, 0.393, 28.4, 0.37, 5.8], "200 to 300": [13.7, 0.289, 15.8, 0.41, 6.8], "300 to 400": [11.7, 0.279, 11.7, 0.38, 6.6], "400 to 500": [12.2, 0.29, 11.0, 0.42, 11.9], "500 to 600": [6.9, 0.205, 3.8, 0.31, 5.2], "600 to 700": [4.7, 0.114, 1.1, 0.2, 3.3], "700 to 800": [4.3, 0.09, 0.7, 0.15, 5.1], "800 to 900": [4.4, 0.084, 0.5, 0.1, 13.0], "900 to 1000": [8.0, 0.147, 1.2, 0.16, 21.6], "1000 to 1100": [6.3, 0.208, 1.0, 0.15, 15.1], "1100 to 1200": [1.8, 0.21, 0.2, 0.05, 4.3], "1200 to 1300": [0.1, 0.025, 0.0, 0.02, 0.2]}}, "dielectric_response": {"method": "Perturbation theory in r²SCAN+rVV10 by our DFT code, on a shifted 2×2×2 mesh, with the ions' part from the harmonic modes at Γ. One soft mode can dominate that part in a cell, so these are medians over every cell.", "known_error": "These weren't themselves checked against measurements. In 356 oxide cells both constants were a median 2% above those of a method in VASP, whose static constant erred by about 25% against measured oxides. That one was 1.6 to 1.8 times too high for five of nine films with much La or Zr, and only 0.4 to 0.6 of the four highest measured constants, those of Nb₂O₅, SrTa₂O₆, LaLuO₃ and a bismuth borate.", "electronic_dielectric_constant": 3.01, "static_dielectric_constant": 11.9, "mean_born_charges_e": {"Al": 2.72, "La": 3.97, "O": -1.93, "Si": 3.23}}, "run_times": ["r²SCAN+rVV10 relaxation, perturbation theory with a field and Allen–Feldman sums in our DFT code, 6 runs (100 to 103 atoms): 445 to 560 s each on 16 vCPUs (AMD EPYC)."]}